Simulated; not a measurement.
{"material": "amorphous SiO₂/largely crystalline HfO₂ with an oxide layer of 75% Mg and 25% Sc", "family": "dipole layers between amorphous silica and largely crystalline hafnia", "design": {"dopant": "Mg", "codopant": "Sc", "share": 25}, "added_cations_1e14_per_cm2": {"Mg": 5.44, "Sc": 1.81}, "method": "Learned potentials made this structure. NEP89 quenched the two films, and PET-MAD relaxed them, and then, with every mass set to 25 u, melted the middle of the stack at 5000 K, held it at 3200 K for 4.5 ps, cooled it to 1400 K in 9 ps and then to 100 K, and relaxed it. r²SCAN at 500 eV (PAW, Γ point, dipole correction) then relaxed it for up to 12 steps, towards 0.12 eV/Å. Atoms tagged 0 stayed where the potentials put them, and those tagged 2 moved as one body. The undoped stacks' and crystalline oxides' values were calculated beforehand in the DFT code, with the same PAW files. A threshold shift is the vacuum step of a blank, which is the same stack with a layer of HfO₂, less this stack's.", "check_against_measurements": "This method missed its check: for six elements, differences between mean shifts were 0.32 V off, where 0.25 was allowed and predicting no change gives 0.44. That supports a large change's direction, and not its size. The other quantities are unchecked. Measured with Sc alone, in other stacks: −0.05 V for a whole film of its oxide, with fixed charge taken out (Adachi et al., ECS Transactions 11(4), 157, 2007).", "limits": "There is no silicon channel, gate metal or fixed charge, and the layer was put at the interface by hand. The potentials have no explicit long-range electrostatics. PET-MAD's energies favour large dipoles more than r²SCAN's do, so it probably exaggerates differences between layers. The slab's free faces can set its gap. The melt's height is fixed by an assumed volume for each oxide, which the added thickness mostly repeats.", "note": "This is one small glass. Its step scatters from glass to glass by 0.6 to 1.2 V, depending on the layer, so only the mean of many is a prediction. A state's shares are as the DFT code divides it among the atoms, and another division would give other shares.", "zero_of_the_shifts": "The blank only adds HfO₂ to HfO₂, which should shift nothing, yet its vacuum step lies 0.26 ± 0.05 V from that of the stack with no layer, for an unknown cause. So the zero of these shifts is unsure by about that much, and those from the blank were mostly more negative than the measured ones.", "threshold_shift_of_all_cells_V": {"mean": -0.385, "standard_error": 0.079, "cells": 128, "mean_from_the_stack_with_no_layer": -0.121}, "r2SCAN": {"vacuum_step_hafnia_less_silica_eV": -1.21, "slab_gap_eV": 4.109, "highest_filled_state_shares": {"O": 0.95, "Si": 0.04, "Hf": 0.0, "Mg": 0.01, "Sc": 0.0}, "lowest_empty_state_shares": {"O": 0.4, "Si": 0.0, "Hf": 0.6, "Mg": 0.0, "Sc": 0.0}, "threshold_shift_V": -0.172, "largest_force_left_eV_per_angstrom": 0.104, "dopants": {"Mg": {"effective_coordination_number": 3.93, "oxygen_bond_angstrom": 1.984, "share_of_its_oxygens_on_Si": 0.38, "share_of_its_oxygens_on_Hf": 0.67}, "Sc": {"effective_coordination_number": 4.77, "oxygen_bond_angstrom": 2.076, "share_of_its_oxygens_on_Si": 0.73, "share_of_its_oxygens_on_Hf": 0.27}}, "Si_O_Si_bridges": 42, "oxygens_on_one_Si": 12, "O_O_bonds": 0}, "structure_from_the_learned_potentials": {"cell_angstrom": [10.5, 10.5, 28.0], "elements": "O O O O O O O O Si O Si O O O Si O Si O O Si O Si O O Si Si Si O O O Si O O O Si O Si O O O Si O O O O O O O O Si Si Si Si O Si O O O O Si O O Si O Si O Si O O O Si Si Hf O O Hf Hf O O O O Hf O O O O O Hf O Hf O O O O Hf O O Hf O Hf O Hf O O O O O O Hf O O O O Hf Hf Hf O Hf O O Hf O O O Hf O Hf O O O Hf Hf O O Hf O Hf O O O Hf O Hf O O O Mg O O Mg O O Mg Mg O O O Sc Mg Mg Sc", "tags": "00101010110110110010100000011110010101010110100010100010111100111010101121212222121221211112112121121212221122221211212211212212212211211112121111111111111111111", "positions_angstrom": [[5.346, 7.885, 5.461], [6.791, 5.822, 5.862], [8.577, 9.618, 9.808], [0.037, 2.566, 6.677], [5.358, 4.021, 11.794], [3.437, 4.273, 8.096], [7.322, 5.43, 12.479], [1.665, 0.792, 5.709], [3.703, 8.778, 11.327], [7.674, 2.971, 11.835], [1.586, 2.216, 6.471], [7.248, 4.772, 9.897], [2.401, 7.77, 11.664], [2.336, 8.826, 7.207], [7.822, 0.562, 9.487], [1.556, 3.479, 9.701], [7.77, 0.373, 6.31], [4.191, 5.452, 5.837], [10.309, 3.222, 11.689], [1.474, 7.513, 7.684], [2.977, 4.149, 12.643], [8.383, 5.905, 6.131], [7.542, 0.557, 7.905], [5.347, 9.317, 7.657], [9.937, 8.491, 5.921], [5.214, 8.133, 8.772], [2.143, 9.734, 5.846], [1.079, 5.546, 11.4], [6.459, 0.788, 10.253], [3.992, 8.196, 9.794], [3.825, 0.49, 14.424], [5.153, 6.782, 7.856], [8.458, 3.424, 7.996], [3.074, 1.913, 14.256], [2.932, 2.97, 8.911], [3.442, 10.316, 11.177], [5.375, 6.476, 6.259], [9.59, 5.811, 17.028], [8.534, 5.994, 7.756], [4.719, 8.309, 12.528], [9.028, 3.075, 6.498], [7.743, 10.208, 14.497], [9.866, 4.91, 9.691], [8.937, 9.77, 6.01], [8.578, 7.34, 11.36], [9.098, 7.178, 5.384], [3.725, 9.862, 5.405], [1.899, 6.135, 6.904], [8.981, 1.634, 10.002], [8.52, 4.809, 8.866], [7.75, 8.591, 10.724], [2.922, 4.879, 6.665], [5.168, 9.394, 6.029], [10.449, 7.977, 7.375], [8.638, 10.133, 13.185], [0.84, 8.941, 5.142], [6.498, 8.089, 9.814], [9.601, 6.053, 13.643], [7.47, 9.465, 12.125], [0.472, 4.22, 10.603], [6.382, 10.398, 5.596], [2.355, 1.893, 7.857], [2.181, 6.554, 10.628], [3.876, 2.818, 10.241], [9.04, 2.183, 11.517], [8.192, 1.866, 5.801], [3.819, 4.186, 11.278], [2.261, 3.598, 5.873], [1.572, 7.081, 9.24], [8.988, 4.465, 5.646], [8.32, 6.641, 12.826], [6.925, 4.322, 11.427], [3.936, 2.421, 22.433], [9.983, 9.226, 13.232], [2.647, 4.174, 22.803], [5.501, 7.495, 17.232], [1.27, 4.173, 21.333], [0.148, 9.423, 21.037], [7.928, 5.916, 20.842], [7.923, 9.418, 20.842], [5.324, 4.161, 15.228], [3.933, 9.421, 22.434], [1.602, 5.962, 17.354], [5.401, 5.922, 21.035], [5.087, 7.671, 22.854], [4.491, 2.804, 17.827], [2.674, 9.421, 20.85], [5.738, 4.24, 17.061], [1.712, 4.028, 19.106], [0.454, 4.247, 17.373], [4.563, 5.701, 17.728], [7.892, 7.67, 22.795], [9.174, 0.335, 18.382], [6.879, 4.207, 19.067], [1.27, 7.674, 21.335], [6.796, 0.728, 19.236], [2.642, 0.671, 22.805], [2.656, 9.433, 18.77], [1.476, 7.769, 19.27], [3.938, 5.921, 22.431], [6.465, 9.451, 17.331], [6.522, 4.172, 21.328], [1.357, 9.363, 17.156], [10.333, 7.674, 22.858], [5.089, 4.172, 22.856], [2.644, 7.674, 22.806], [9.707, 2.515, 17.204], [3.97, 0.497, 18.733], [9.181, 9.421, 22.426], [2.678, 5.925, 20.85], [0.151, 2.423, 21.037], [5.397, 9.423, 21.038], [1.415, 0.731, 19.141], [9.183, 2.422, 22.427], [0.292, 0.789, 17.291], [0.765, 9.121, 14.699], [5.084, 0.672, 22.858], [2.821, 2.329, 18.746], [7.891, 0.674, 22.791], [10.331, 0.672, 22.855], [7.853, 9.361, 18.777], [1.722, 7.22, 14.419], [7.894, 4.174, 22.804], [9.207, 7.774, 18.694], [6.514, 0.673, 21.326], [7.925, 2.43, 20.843], [5.547, 0.889, 17.494], [0.154, 5.924, 21.042], [10.336, 4.17, 22.857], [5.068, 0.45, 13.374], [1.268, 0.673, 21.333], [9.183, 5.92, 22.429], [0.834, 4.178, 15.227], [2.771, 9.726, 14.306], [6.517, 7.673, 21.325], [3.937, 8.079, 18.304], [0.348, 7.484, 17.528], [5.061, 7.965, 15.346], [9.922, 8.194, 15.873], [2.676, 2.419, 20.851], [8.191, 5.869, 18.69], [5.398, 2.423, 21.037], [8.243, 2.485, 18.664], [0.436, 0.579, 15.304], [7.556, 7.471, 13.983], [7.063, 6.062, 16.915], [2.951, 6.144, 18.794], [9.423, 4.229, 18.946], [4.515, 0.427, 15.896], [4.278, 3.403, 13.915], [6.712, 7.558, 19.165], [1.718, 2.328, 17.048], [4.986, 0.889, 11.401], [1.371, 2.314, 15.011], [9.188, 1.054, 12.626], [3.479, 5.553, 10.476], [6.932, 2.384, 17.147], [1.012, 5.499, 13.764], [8.617, 6.699, 15.496], [3.536, 7.875, 14.102], [6.196, 9.066, 13.94]]}, "structure_after_r2SCAN": {"cell_angstrom": [10.5, 10.5, 28.0], "elements": "O O O O O O O O Si O Si O O O Si O Si O O Si O Si O O Si Si Si O O O Si O O O Si O Si O O O Si O O O O O O O O Si Si Si Si O Si O O O O Si O O Si O Si O Si O O O Si Si Hf O O Hf Hf O O O O Hf O O O O O Hf O Hf O O O O Hf O O Hf O Hf O Hf O O O O O O Hf O O O O Hf Hf Hf O Hf O O Hf O O O Hf O Hf O O O Hf Hf O O Hf O Hf O O O Hf O Hf O O O Mg O O Mg O O Mg Mg O O O Sc Mg Mg Sc", "tags": "00101010110110110010100000011110010101010110100010100010111100111010101121212222121221211112112121121212221122221211212211212212212211211112121111111111111111111", "positions_angstrom": [[5.346, 7.885, 5.461], [6.791, 5.822, 5.862], [8.648, 9.591, 9.717], [0.037, 2.566, 6.677], [5.409, 3.996, 11.78], [3.437, 4.273, 8.096], [7.406, 5.415, 12.441], [1.665, 0.792, 5.709], [3.768, 8.761, 11.33], [7.754, 2.954, 11.794], [1.586, 2.216, 6.471], [7.237, 4.76, 9.875], [2.449, 7.77, 11.659], [2.336, 8.826, 7.207], [7.904, 0.552, 9.466], [1.552, 3.498, 9.652], [7.77, 0.373, 6.31], [4.191, 5.452, 5.837], [10.383, 3.226, 11.672], [1.474, 7.513, 7.684], [3.043, 4.223, 12.639], [8.383, 5.905, 6.131], [7.542, 0.557, 7.905], [5.347, 9.317, 7.657], [9.937, 8.491, 5.921], [5.214, 8.133, 8.772], [2.143, 9.734, 5.846], [1.15, 5.548, 11.345], [6.568, 0.783, 10.263], [3.992, 8.186, 9.784], [4.046, 0.444, 14.288], [5.153, 6.782, 7.856], [8.458, 3.424, 7.996], [3.322, 1.877, 14.074], [2.932, 2.97, 8.911], [3.512, 10.302, 11.187], [5.375, 6.476, 6.259], [9.919, 5.776, 16.835], [8.534, 5.994, 7.756], [4.832, 8.24, 12.455], [9.028, 3.075, 6.498], [7.925, 10.164, 14.417], [9.856, 4.916, 9.708], [8.937, 9.77, 6.01], [8.65, 7.289, 11.236], [9.098, 7.178, 5.384], [3.725, 9.862, 5.405], [1.899, 6.135, 6.904], [9.074, 1.617, 9.965], [8.52, 4.809, 8.866], [7.83, 8.567, 10.643], [2.922, 4.879, 6.665], [5.168, 9.394, 6.029], [10.449, 7.977, 7.375], [8.803, 10.097, 13.096], [0.84, 8.941, 5.142], [6.522, 8.113, 9.785], [9.768, 6.003, 13.49], [7.622, 9.438, 12.05], [0.496, 4.238, 10.576], [6.382, 10.398, 5.596], [2.355, 1.893, 7.857], [2.246, 6.574, 10.6], [3.874, 2.83, 10.244], [9.126, 2.174, 11.48], [8.192, 1.866, 5.801], [3.874, 4.207, 11.255], [2.261, 3.598, 5.873], [1.591, 7.09, 9.234], [8.988, 4.465, 5.646], [8.463, 6.597, 12.717], [6.983, 4.299, 11.412], [4.283, 2.376, 22.226], [10.152, 9.196, 13.076], [2.994, 4.129, 22.596], [5.817, 7.435, 17.1], [1.618, 4.128, 21.126], [0.496, 9.378, 20.83], [8.276, 5.871, 20.635], [8.27, 9.373, 20.635], [5.611, 4.123, 15.065], [4.28, 9.376, 22.227], [1.93, 5.914, 17.147], [5.749, 5.877, 20.828], [5.434, 7.626, 22.647], [4.825, 2.752, 17.645], [3.022, 9.376, 20.643], [6.07, 4.191, 16.885], [2.05, 3.979, 18.904], [0.774, 4.203, 17.193], [4.894, 5.637, 17.582], [8.24, 7.625, 22.588], [9.508, 0.29, 18.206], [7.217, 4.156, 18.87], [1.617, 7.629, 21.128], [7.128, 0.69, 19.028], [2.989, 0.626, 22.598], [2.977, 9.386, 18.565], [1.789, 7.727, 19.058], [4.286, 5.876, 22.224], [6.782, 9.401, 17.146], [6.869, 4.128, 21.121], [1.68, 9.317, 16.939], [10.68, 7.629, 22.651], [5.436, 4.127, 22.648], [2.992, 7.629, 22.599], [10.028, 2.466, 17.022], [4.295, 0.444, 18.534], [9.528, 9.376, 22.219], [3.026, 5.88, 20.642], [0.498, 2.378, 20.83], [5.744, 9.378, 20.831], [1.744, 0.679, 18.939], [9.53, 2.377, 22.22], [0.612, 0.748, 17.106], [0.969, 9.098, 14.518], [5.432, 0.627, 22.65], [3.146, 2.274, 18.536], [8.239, 0.629, 22.584], [10.679, 0.627, 22.648], [8.194, 9.315, 18.571], [1.904, 7.174, 14.361], [8.242, 4.13, 22.597], [9.541, 7.728, 18.503], [6.862, 0.628, 21.118], [8.272, 2.385, 20.636], [5.869, 0.838, 17.3], [0.501, 5.879, 20.835], [10.683, 4.126, 22.65], [5.293, 0.361, 13.254], [1.615, 0.628, 21.126], [9.53, 5.875, 22.222], [1.076, 4.117, 15.061], [2.99, 9.685, 14.179], [6.864, 7.628, 21.118], [4.265, 8.019, 18.17], [0.677, 7.443, 17.315], [5.288, 7.911, 15.248], [10.142, 8.21, 15.731], [3.024, 2.374, 20.644], [8.533, 5.824, 18.499], [5.746, 2.378, 20.83], [8.562, 2.432, 18.459], [0.67, 0.544, 15.113], [7.761, 7.461, 13.881], [7.383, 6.011, 16.734], [3.264, 6.097, 18.597], [9.755, 4.188, 18.755], [4.753, 0.387, 15.749], [4.433, 3.453, 13.833], [7.047, 7.514, 18.968], [2.039, 2.272, 16.837], [5.068, 0.863, 11.35], [1.584, 2.267, 14.778], [9.313, 1.04, 12.571], [3.549, 5.573, 10.453], [7.258, 2.331, 16.937], [1.214, 5.463, 13.642], [8.877, 6.678, 15.347], [3.735, 7.801, 14.084], [6.371, 9.031, 13.848]]}, "run_times": ["melt and quench of 2 cells with the learned potential PET-MAD, 64 runs (161 atoms): 1,972 to 5,791 s each on 4 vCPUs (AMD EPYC, Intel Xeon).", "r²SCAN relaxation, 128 runs (161 atoms): 85 to 767 s each on 16 vCPUs (AMD EPYC, Intel Xeon).", "HSE06 single point, 4 runs (161 atoms): 411 to 1,130 s each on 16 vCPUs (AMD EPYC, Intel Xeon)."]}